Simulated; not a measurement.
{"formula": "CaY2O4", "space_group": "Cmcm", "property": "point defect", "of": {"defect": "interstitial H"}, "method": {"name": "DD-RSH-CAM supercell at one k-point, with the atoms held where r²SCAN left them after a search in PBEsol, and corrected for its size", "program": "VASP 6.6.1, with our DFT code for the band gap and the permittivities, and pydefect 0.10.1 for the correction", "known_error": "Hydrogen's levels were 0.13 eV from measured ones on average in eight semiconductors, though in wide gaps it came out deep where a shallow state is also seen."}, "notes": ["Charges from +1 to −1 were calculated, in a supercell of 70 atoms whose images lie 9.9 Å apart. There, at one mean-value k-point, away from Γ, VASP relaxed eleven defect structures with PBEsol, and then, with r²SCAN, the best at each charge that the defect held. A relaxation stops, often at its first step in the second functional, once it is predicted to gain under 4 meV more in the first or 8 meV in the second, and that gain is counted. One that runs out of steps may have up to 50 meV left. The size correction (after Kumagai and Oba) uses a static permittivity of 17 to 45 by axis.", "Only its likeliest places were calculated, so a lower one may have been missed. Only the nearest neighbours are listed, so longer bonds may be left out.", "In our tests on nine oxides of Zn, Cd or main-group metals, DD-RSH-CAM's gap was always wider than the measured one, by 0.7 eV on average. So this gap may be too wide, and levels may lie nearer one edge or both than is given.", "The remaining notes are on the crystal's structure and ground state.", "The gap in r²SCAN is typically 20 to 30% too narrow, by our tests."], "caution": "The crystal's structure or ground state is in some doubt; see the notes after the results.", "values": {"host_band_gap_eV": 6.18, "stable_charges": [1, -1], "transition_levels": [{"charges": "+1/-1", "above_valence_band_eV": 4.97, "below_conduction_band_eV": 1.2}]}, "structure": {"cell": {"a": 3.299, "b": 10.991, "c": 10.884}, "sites": [["Ca", "4c", 0, 0.1122, 0.25], ["Y", "8f", 0, 0.3677, 0.0745], ["O", "4a", 0, 0, 0], ["O", "4c", 0, 0.4673, 0.25], ["O", "8f", 0, 0.2673, 0.6133]], "relaxed_in": "r²SCAN", "starting_structure": "a calculated one from the Materials Project"}, "ground_state": {"method": "r²SCAN", "program": "our DFT code", "energy_above_hull_meV_per_atom": 74, "magnetic_order": "none"}, "notes_on_the_results": {"notes": ["VASP then ran DD-RSH-CAM on three of the defect's structures and on the perfect cell, with the atoms held. Those are the states that were stable in r²SCAN or might become so, and the hybrid hasn't tested any other charge. The valence-band top is the perfect cell's highest level, moved by r²SCAN's step from its k-point to the true top, and the gap of 6.2 eV is DD-RSH-CAM's by our DFT code. DD-RSH-CAM's share of exact exchange falls from 100% at short range to 26% at long range, which is the inverse of the crystal's electronic permittivity, and is half way between at 0.3 Å.", "As the Fermi level rises through the gap, the defect's charge goes from +1 to −1. (+1/−1) lies 4.97 eV above the valence-band top and 1.20 eV below the conduction-band bottom. It takes more than one electron at once (negative U), and there the charge 0 lies 1.18 eV higher by a hydrogen-like estimate.", "Counting from the valence-band top, the study from r²SCAN's energies, in HSE06's gap of 4.7 eV, has (+1/−1) at 3.86 eV. That puts (+1/−1) 0.86 eV below HSE06's conduction-band bottom.", "At a charge of +1, it has 1 O at 1.04 Å. At a charge of −1, it has 2 Y at 1.94 Å, 1 Ca at 1.98 Å and 1 O at 2.25 Å.", "The remaining notes are on the crystal's structure and ground state.", "Another structure of this formula, one from the Materials Project in space group Fd-3m, lies 17 meV per atom below the crystal."]}, "run_times": {"this_property": ["Our DFT code, r²SCAN DFPT permittivity and Born charges with their ground state (14 atoms, 81 k-points, further k-points of its own for the field's response): 12 s on 16 vCPUs (AMD EPYC).", "Our DFT code, RPA@r²SCAN dielectric matrix at one q-point with its ground state (14 atoms, 5 k-points, 823 empty bands, 150 eV screening cutoff): 19 s on 16 vCPUs (Intel Xeon).", "Our DFT code, DD-RSH-CAM single point (14 atoms, 24 k-points): 35 s on 16 vCPUs (Intel Xeon).", "Our DFT code, r²SCAN single point (14 atoms, 81 k-points): 7 s on 4 vCPUs (AMD EPYC).", "Our DFT code, HSE06 single point (14 atoms, 24 k-points): 10 s on 16 vCPUs (AMD EPYC).", "Our DFT code, r²SCAN single point with band energies (14 atoms, 96 k-points, bands at 4 k-points): 7 s on 4 vCPUs (AMD EPYC).", "Our DFT code, r²SCAN DFPT Γ-point phonons, permittivity and Born charges with their ground state (14 atoms, 81 k-points, further k-points of its own for the field's response): 35 s on 16 vCPUs (AMD EPYC).", "pydefect, finite-size charge corrections, 15 runs: 2 to 3 s each on 4 vCPUs (AMD EPYC), summing to 38 s.", "Its runs, timed or not, include those on the perfect crystal, and the semilocal search for the defect's structures."]}}